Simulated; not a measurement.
{"material": "amorphous Al₆₃Sr₂₁K₁₆ oxide", "nominal_atomic_percent": {"Al": 28.19, "K": 7.16, "O": 55.26, "Sr": 9.4}, "how_its_cells_were_made": "The learned potential PET-MAD-S 1.6 cooled 6 melts of about 101 atoms (starting temperature 3600 to 3900 K) at 79 to 87 K/ps, with its pressure corrected to DFT's, to 45% of their starting temperature, and then to 300 K in a few ps. VASP, in r²SCAN+rVV10 without spin, then relaxed each glass's atoms and volume at 0 K. Springs kept the hot anions from pairing. So fast a quench leaves more disorder than a real glass has, and the composition may really crystallise or unmix.", "cell": "Number 5 of 6. One cell's values scatter about the glass's.", "atoms_in_the_cell": {"Al": 29, "K": 7, "O": 57, "Sr": 10}, "structure": {"method": "A learned potential's quench, last relaxed in r²SCAN+rVV10 by our DFT code.", "cubic_cell_side_angstrom": 11.498, "positions_angstrom": {"Al": [[2.62, 0.22, 10.97], [4.15, 3.43, 7.65], [10.52, 11.29, 2.86], [9.91, 6.79, 3.0], [4.8, 7.68, 5.87], [10.49, 4.4, 11.09], [2.09, 1.13, 8.13], [6.33, 2.0, 6.24], [6.29, 8.14, 3.3], [7.88, 5.25, 1.26], [8.59, 3.0, 7.27], [3.78, 9.37, 3.86], [2.07, 10.94, 2.56], [1.12, 5.24, 1.85], [6.53, 3.02, 9.31], [9.13, 5.27, 8.47], [8.88, 9.31, 4.54], [2.66, 6.13, 7.56], [2.89, 2.36, 1.49], [6.44, 7.85, 0.26], [3.48, 7.64, 1.46], [0.25, 10.38, 9.18], [6.14, 10.23, 5.49], [8.77, 9.22, 1.58], [6.21, 2.67, 1.16], [1.94, 7.83, 9.81], [4.02, 9.16, 10.35], [0.76, 2.3, 3.12], [10.77, 1.71, 9.05]], "K": [[4.63, 4.88, 3.41], [7.88, 5.77, 5.49], [8.41, 10.93, 8.04], [9.42, 7.73, 10.43], [5.75, 11.12, 1.48], [1.09, 7.71, 4.16], [5.09, 11.37, 8.4]], "O": [[2.56, 6.28, 1.97], [0.52, 4.98, 0.24], [4.15, 10.83, 10.78], [2.1, 0.32, 6.63], [4.32, 6.61, 7.15], [6.62, 4.22, 1.85], [9.2, 4.18, 0.75], [0.73, 2.23, 8.2], [2.89, 8.11, 11.36], [0.49, 10.38, 3.06], [7.53, 9.19, 0.39], [10.71, 1.57, 2.65], [4.92, 3.05, 6.11], [5.52, 9.67, 3.83], [1.74, 11.42, 9.42], [7.75, 9.62, 5.8], [6.82, 1.86, 7.96], [0.8, 2.45, 4.83], [4.57, 2.43, 1.81], [1.84, 10.93, 0.79], [3.39, 8.07, 4.9], [2.69, 4.37, 7.39], [5.93, 7.09, 4.63], [11.39, 5.82, 2.97], [5.46, 8.19, 10.37], [8.45, 5.85, 2.85], [1.26, 6.78, 6.69], [7.39, 1.59, 1.92], [7.31, 6.37, 0.02], [9.67, 1.7, 7.66], [9.7, 10.84, 4.34], [9.97, 7.93, 1.63], [11.42, 9.94, 7.5], [10.52, 0.05, 9.69], [2.2, 6.23, 9.27], [2.58, 1.95, 11.33], [3.55, 1.97, 8.42], [9.69, 4.46, 6.98], [9.7, 10.69, 1.43], [3.04, 8.88, 8.92], [7.93, 3.99, 8.73], [5.35, 7.73, 1.75], [1.71, 3.59, 2.25], [2.97, 9.08, 2.33], [7.79, 2.84, 5.68], [5.84, 0.44, 5.66], [10.69, 2.77, 10.42], [7.88, 8.89, 3.08], [6.6, 2.41, 10.93], [8.43, 6.81, 8.07], [2.98, 10.84, 4.13], [9.87, 7.8, 4.58], [10.3, 5.45, 9.7], [0.43, 8.78, 10.0], [5.09, 9.3, 6.54], [2.14, 1.24, 2.67], [5.2, 4.1, 8.89]], "Sr": [[11.22, 0.49, 5.99], [9.12, 1.37, 0.27], [3.34, 1.48, 4.97], [1.87, 3.86, 9.93], [8.57, 3.07, 3.28], [2.4, 9.48, 6.73], [10.56, 7.71, 7.04], [0.5, 4.17, 6.4], [6.09, 6.36, 8.89], [0.55, 8.97, 0.97]]}}, "density": {"method": "The volume that VASP's r²SCAN+rVV10 gave after the learned potential's quench.", "known_error": "It was 4% from the measured density (root mean square) in 45 oxide glasses and dense films.", "g_per_cm3": 3.11}, "thermal_conductivity": {"method": "Calculated by the harmonic theory of Allen and Feldman, in r²SCAN+rVV10 without spin, by our plane-wave PAW DFT code. That relaxed the cell's atoms again at its volume, to 0.003 eV/Å, and found its force constants by perturbation theory, at 500 eV and Γ. They were interpolated to 4×4×4 wavevectors, with the long-ranged forces of the Born charges. A mode's diffusivity sums its couplings to the others by the heat flux, and we gave that sum's delta function a Gaussian's standard deviation of 1.2 meV, which is four spacings of the lower half of the modes. The modes have Bose–Einstein statistics, and the structure is frozen at every temperature. Anharmonicity, the long free paths of sound waves, any electrons' heat and a film's interfaces are left out.", "known_error": "It usually reads low, and it failed its check on films. For about 55 bulk oxide glasses at room temperature, it gave a median 0.8 of the measured value, and 0.65 to 1.1 for eight in ten. About a quarter of those were measured as diffusivities, which we multiplied by our own heat capacities. For 19 oxide and nitride films the median was 0.8 too, but that range was 0.5 to 1.6, and it predicted the changes between one laboratory's films no better than assuming none. In–Zn and In–Ga–Zn oxides read 0.45 to 0.75, and no oxide of Hf or Zr could be checked. Other temperatures are nearly unchecked, and the cold values can be much lower still, as Si₃N₄'s was at 100 K.", "at_300_k_w_per_m_k": 0.765, "along_x_y_and_z_at_300_k_w_per_m_k": [0.885, 0.779, 0.631], "by_temperature_w_per_m_k": {"100 K": 0.397, "150 K": 0.543, "200 K": 0.642, "250 K": 0.713, "300 K": 0.765, "400 K": 0.831, "500 K": 0.87, "600 K": 0.893}}, "dielectric_response": {"method": "Perturbation theory in r²SCAN+rVV10 by our DFT code, on a shifted 2×2×2 mesh, with the ions' part from the harmonic modes at Γ. One soft mode can dominate that part in a cell.", "known_error": "These weren't themselves checked against measurements. In 356 oxide cells both constants were a median 2% above those of a method in VASP, whose static constant erred by about 25% against measured oxides. That one was 1.6 to 1.8 times too high for five of nine films with much La or Zr, and only 0.4 to 0.6 of the four highest measured constants, those of Nb₂O₅, SrTa₂O₆, LaLuO₃ and a bismuth borate.", "electronic_dielectric_constant": 2.63, "static_dielectric_constant": 8.01, "mean_born_charges_e": {"Al": 2.45, "K": 1.17, "O": -1.81, "Sr": 2.37}}, "run_times": ["r²SCAN+rVV10 relaxation, perturbation theory with a field and Allen–Feldman sums in our DFT code (103 atoms): 702 s on 16 vCPUs (Intel Xeon)."]}